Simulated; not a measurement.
{"formula": "Ti2MnCu", "space_group": "P4/mmm", "property": "magnetic ground state among collinear orders", "method": {"name": "r²SCAN", "program": "dft", "known_error": "On metals of V to Ni other than oxides and halides in our tests, it told rightly whether a magnet has a net moment or is an antiferromagnet in 82 of 96, made strong magnets' net moments 14% too large on average, and gave moments to 13 of 22 that have no magnetic order. Its competing phases and elements may have used one too. Put on one zero, their energies agreed within 0.13 meV per atom in nine of ten, but about one magnetic run in fifty ended in another state."}, "caution": "Some of these results are doubtful; see the notes after them.", "values": {"magnetic_order": "none", "kind_of_order_is_decided_in_this_method": true, "net_moment_μB_per_formula_unit": 0.0}, "structure": {"cell": {"a": 3.023, "c": 5.959}, "sites": [["Ti", "2g", 0, 0, 0.2349], ["Mn", "1c", 0.5, 0.5, 0], ["Cu", "1d", 0.5, 0.5, 0.5]], "relaxed_in": "r²SCAN", "starting_structure": "a calculated one from the Open Quantum Materials Database"}, "ground_state": {"method": "r²SCAN", "program": "dft", "energy_above_hull_meV_per_atom": 15}, "notes_on_the_results": {"notes": ["Learned potentials relaxed some other structures of this formula and put them higher, and DFT didn't calculate them, so one may still be lower.", "No lower state came from starting with parallel or opposed spins."]}}